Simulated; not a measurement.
{"title": "N in place of As, by its depth in GaAs(110)", "sort": "surface segregation", "process": "epitaxy on GaAs from the vapour, or its doping, pretreatment or contamination", "equation": "N (deep) + As (shallow) → N (shallow) + As (deep)", "surface": "GaAs(110): unreconstructed, and the face of cleavage rather than the usual one of growth. It is clean.", "series": [{"series": "surface segregation, as the dopant changes (its sublattice: anion sites; crystal: GaAs; face: (110); cover: none)", "what_changes": "the dopant", "here": "N"}, {"series": "surface segregation, as the face changes (dopant: N; its sublattice: anion sites; crystal: GaAs; cover: none)", "what_changes": "the face", "here": "(110)"}, {"series": "surface segregation, as the crystal changes (dopant: N; its sublattice: anion sites; face: (110); cover: none)", "what_changes": "the crystal", "here": "GaAs"}], "method": {"slab": "The slab has 9 atomic layers, and was built at the bulk's r²SCAN+rVV10 lattice constants. Its lowest layer is held, as is the underside's ending of H. The top's reconstruction and cover were chosen, and weren't tested against others. The dopant was relaxed from the lattice's sites. No other form, such as an interstitial, was searched for. For this record DFT relaxed all but the 24 held atoms of the slab's 120 (Ga₅₄As₅₃NH₁₂), in a periodic cell of 11.98 by 11.30 Å at 90° (1.35 nm²) that is 30 Å high.", "dft": "Plane-wave PAW DFT in our DFT code, with a cutoff of 510 eV (around which the plane waves fade out), a 2×2 mesh of k-points shifted from Γ by 0.5 and 0.5 of a step, Gaussian smearing of 0.02 eV and a dipole correction. Structures were converged on r²SCAN+rVV10's own forces, to 0.03 eV/Å unless a doubt says otherwise, by our optimiser, in which a learned potential only chooses the next point. Each energy is then a single point with a search for lower electronic states, magnetic ones included. The values in HSE06-D3(BJ), rev-vdW-DF2, RPBE and ωB97M-V are such single points on r²SCAN+rVV10's structures, and not those methods' own minima or saddles. RPBE has no dispersion term, so can put a state that dispersion binds, as it does a large adsorbed molecule, far too high.", "search": "Each slab was relaxed by DFT from the built lattice, with no search for rebuilt forms, so a lower form may exist."}, "known_errors": ["This sort of step missed our check against measurements. Against 6 measured segregation enthalpies on Si(001) and Ge(001), r²SCAN+rVV10 was off by 0.29 eV on average (53% of their mean size), and too low in 4. On the same structures the error was 0.30 eV (53%) in HSE06-D3(BJ), 0.26 eV (47%) in rev-vdW-DF2, 0.28 eV (51%) in RPBE. Of 9 differences over 0.3 eV between those cases, r²SCAN+rVV10 had the right sign in 8, and was off by 0.39 eV (72%) on average. The references are all one laboratory's, from growth that may not have reached equilibrium, and no compound was checked.", "On our structures, mostly of non-metals, VASP's single points repeated 133 of r²SCAN+rVV10's barriers to 0.008 eV on average (1% of their mean size), and 159 reaction energies to 0.012 eV (1%). A finer k-mesh moved such values by under 0.01 eV on average (under 1%), and by 0.17 eV at most.", "Segregation energies can depend more on the k-mesh than that average, where the dopant gives a carrier. A dopant can also give its carrier to the surface's own states, and its energy then needn't have levelled off by the deep reference's layer.", "Energies are electronic ones, extrapolated to no smearing, with no zero-point, thermal or entropy terms and no spin–orbit coupling. They hold for this slab and coverage, and the slab's size wasn't varied for this case."], "values": [{"quantity": "segregation energy to the top atomic layer", "definition": "The neutral slab's energy with the N atom there, less that with it in the sixth atomic layer, so it's negative where the shallower site is favoured. There is one N atom to 135 Å² of the face, so neither state is the dilute bulk's.", "eV": {"r²SCAN+rVV10": -0.29, "HSE06-D3(BJ)": -0.41, "rev-vdW-DF2": -0.11, "RPBE": -0.14, "ωB97M-V": -0.29}, "agreement": "The slab's 4 methods with dispersion agree on the sign, and span 0.30 eV, or 103% of r²SCAN+rVV10's value. RPBE, without dispersion, has the same sign as r²SCAN+rVV10."}, {"quantity": "segregation energy to the second atomic layer", "definition": "As for the value before, at this site.", "eV": {"r²SCAN+rVV10": -0.34, "HSE06-D3(BJ)": -0.38, "rev-vdW-DF2": -0.27, "RPBE": -0.28, "ωB97M-V": -0.37}, "agreement": "The slab's 4 methods with dispersion agree on the sign, and span 0.11 eV, or 32% of r²SCAN+rVV10's value. RPBE, without dispersion, has the same sign as r²SCAN+rVV10."}, {"quantity": "segregation energy to the third atomic layer", "definition": "As for the value before, at this site.", "eV": {"r²SCAN+rVV10": 0.08, "HSE06-D3(BJ)": 0.07, "rev-vdW-DF2": 0.09, "RPBE": 0.11, "ωB97M-V": 0.09}, "agreement": "The slab's 4 methods with dispersion agree on the sign, and span 0.02 eV. RPBE, without dispersion, has the same sign as r²SCAN+rVV10."}, {"quantity": "segregation energy to the fourth atomic layer", "definition": "As for the value before, at this site.", "eV": {"r²SCAN+rVV10": -0.04, "HSE06-D3(BJ)": -0.05, "rev-vdW-DF2": -0.05, "RPBE": -0.05, "ωB97M-V": -0.04}, "agreement": "The slab's 4 methods with dispersion agree on the sign, and span 0.01 eV. RPBE, without dispersion, has the same sign as r²SCAN+rVV10."}], "states": {"about": "All of these are r²SCAN+rVV10's, unless a key names another method. An atom's number is its place in the cell, and a bonded neighbour is any atom within about 1.3 times the sum of the covalent radii, which at a saddle can be a mere contact. A slab's gap and edges are those of the whole thin slab at its k-points, surface states and underside included, so they aren't the material's own. Those points omit Γ, so they can overstate even the slab's gap, and serve only to compare states. The dipole is the whole cell's, and is positive where its positive end is on top.", "each": [{"state": "N in the top atomic layer", "formula": "Ga₅₄As₅₃NH₁₂", "forms_relaxed_by_dft": 1, "bonded_neighbours_Å": {"N2": "Ga5 1.89, Ga4 1.89, Ga14 1.93"}, "bader_charges_e": {"N2": -1.53}, "gap_eV": {"r²SCAN+rVV10": 1.58, "HSE06-D3(BJ)": 1.96}, "band_edges_from_the_vacuum_eV": {"r²SCAN+rVV10": {"highest_filled": -5.23, "lowest_empty": -3.65}, "HSE06-D3(BJ)": {"highest_filled": -5.39, "lowest_empty": -3.43}}, "dipole_e_Å": -0.06, "positions_Å": "N2 3.99 1.40 22.67; Ga4 2.27 2.19 22.68; Ga5 5.71 2.19 22.68; Ga14 3.99 0.01 21.33"}, {"state": "N in the second atomic layer", "formula": "Ga₅₄As₅₃NH₁₂", "forms_relaxed_by_dft": 1, "bonded_neighbours_Å": {"N17": "Ga5 1.97, Ga29 2.05, Ga21 2.06, Ga20 2.06"}, "bader_charges_e": {"N17": -1.53}, "gap_eV": {"r²SCAN+rVV10": 1.56, "HSE06-D3(BJ)": 1.94}, "band_edges_from_the_vacuum_eV": {"r²SCAN+rVV10": {"highest_filled": -5.41, "lowest_empty": -3.85}, "HSE06-D3(BJ)": {"highest_filled": -5.57, "lowest_empty": -3.63}}, "dipole_e_Å": -0.17, "positions_Å": "Ga5 5.99 2.73 22.39; N17 5.99 4.16 21.03; Ga20 4.30 5.33 21.19; Ga21 7.68 5.33 21.19; Ga29 5.99 2.94 19.38"}, {"state": "N in the third atomic layer", "formula": "Ga₅₄As₅₃NH₁₂", "forms_relaxed_by_dft": 1, "bonded_neighbours_Å": {"N26": "Ga38 2.04, Ga14 2.06, Ga28 2.07, Ga29 2.07"}, "bader_charges_e": {"N26": -1.51}, "gap_eV": {"r²SCAN+rVV10": 1.57, "HSE06-D3(BJ)": 1.96}, "band_edges_from_the_vacuum_eV": {"r²SCAN+rVV10": {"highest_filled": -5.37, "lowest_empty": -3.81}, "HSE06-D3(BJ)": {"highest_filled": -5.53, "lowest_empty": -3.57}}, "dipole_e_Å": -0.13, "positions_Å": "Ga14 3.99 0.17 20.86; N26 3.99 1.34 19.17; Ga28 2.30 2.52 19.17; Ga29 5.69 2.52 19.17; Ga38 3.99 0.14 17.51"}, {"state": "N in the fourth atomic layer", "formula": "Ga₅₄As₅₃NH₁₂", "forms_relaxed_by_dft": 1, "bonded_neighbours_Å": {"N41": "Ga29 2.04, Ga53 2.04, Ga44 2.07, Ga45 2.07"}, "bader_charges_e": {"N41": -1.51}, "gap_eV": {"r²SCAN+rVV10": 1.48, "HSE06-D3(BJ)": 1.87}, "band_edges_from_the_vacuum_eV": {"r²SCAN+rVV10": {"highest_filled": -5.39, "lowest_empty": -3.91}, "HSE06-D3(BJ)": {"highest_filled": -5.55, "lowest_empty": -3.68}}, "dipole_e_Å": -0.14, "positions_Å": "Ga29 5.99 2.96 18.83; N41 5.99 4.15 17.18; Ga44 4.30 5.33 17.20; Ga45 7.68 5.34 17.20; Ga53 5.99 2.96 15.51"}, {"state": "N in the sixth atomic layer", "formula": "Ga₅₄As₅₃NH₁₂", "forms_relaxed_by_dft": 1, "bonded_neighbours_Å": {"N65": "Ga53 2.05, Ga77 2.05, Ga68 2.07, Ga69 2.07"}, "bader_charges_e": {"N65": -1.51}, "gap_eV": {"r²SCAN+rVV10": 1.57, "HSE06-D3(BJ)": 1.96}, "band_edges_from_the_vacuum_eV": {"r²SCAN+rVV10": {"highest_filled": -5.38, "lowest_empty": -3.81}, "HSE06-D3(BJ)": {"highest_filled": -5.54, "lowest_empty": -3.58}}, "dipole_e_Å": -0.14, "positions_Å": "Ga53 5.99 2.95 14.86; N65 5.99 4.14 13.19; Ga68 4.30 5.33 13.19; Ga69 7.68 5.33 13.19; Ga77 5.99 2.95 11.52"}]}, "run_times": ["r²SCAN+rVV10 relaxation in our DFT code, with the learned potential PET-MAD choosing the steps, 5 runs (120 atoms): 217 to 703 s each on 16 vCPUs (AMD EPYC, Intel Xeon).", "r²SCAN+rVV10 single point in our DFT code, with a search for lower electronic states, 5 runs (120 atoms): 361 to 607 s each on 16 vCPUs (Intel Xeon, Intel Xeon Platinum 8488C).", "rev-vdW-DF2 single point in our DFT code, with a search for lower electronic states, 5 runs (120 atoms): 194 to 672 s each on 16 vCPUs (AMD EPYC, AMD EPYC 9755, Intel Xeon, Intel Xeon 6975P-C).", "RPBE single point in our DFT code, with a search for lower electronic states, 5 runs (120 atoms): 251 to 476 s each on 16 vCPUs (AMD EPYC 9755, Intel Xeon, Intel Xeon 6975P-C).", "HSE06-D3(BJ) single point in our DFT code, with a search for lower electronic states, 5 runs (120 atoms): 852 to 2,017 s each on 32 vCPUs (AMD EPYC, Intel Xeon).", "ωB97M-V single point in our DFT code, with a search for lower electronic states, 5 runs (120 atoms): 2,572 to 8,043 s each on 32 vCPUs (AMD EPYC, Intel Xeon)."]}